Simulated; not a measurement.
{"formula": "La4N2Te2S", "space_group": "C2/m", "property": "band gap", "method": {"name": "HSE06, without phonons or spin–orbit coupling, but for the values that name the coupling", "program": "dft", "known_error": "In our tests on 150 semiconductors to which it gave 1 to 4 eV, HSE06 missed the measured gap by 0.3 eV on average, and was up to about 1 eV too narrow in ionic ones."}, "notes": ["The change that spin–orbit coupling makes to the gap is from HSE06 made self-consistent with it.", "In our tests on 16 gaps under 4 eV, HSE06 with the coupling was 0.2 eV narrower than measured on average, and it can be 1 eV narrower in an ionic crystal."], "values": {"band_gap_eV": 1.22, "gap_type": "direct", "valence_top_at": "Γ", "conduction_bottom_at": "Γ", "least_direct_gap_eV": 1.22, "band_gap_with_spin_orbit_eV": 1.1, "least_direct_gap_with_spin_orbit_eV": 1.1}, "structure": {"cell": {"a": 15.764, "b": 4.182, "c": 7.666, "beta": 109.65}, "sites": [["La", "4i", 0.21, 0, 0.1558], ["La", "4i", 0.4636, 0, 0.2346], ["N", "4i", 0.3281, 0, 0.0208], ["Te", "4i", 0.1319, 0, 0.5364], ["S", "2a", 0, 0, 0]], "relaxed_in": "r²SCAN+rVV10", "starting_structure": "a calculated one from the Alexandria database"}, "ground_state": {"method": "r²SCAN+rVV10", "program": "dft", "energy_above_hull_meV_per_atom": 0, "band_gap_eV": 0.83, "band_gap_with_spin_orbit_eV": 0.74, "magnetic_order": "none"}, "run_times": {"this_property": ["HSE06 single point with band energies (9 atoms, 80 k-points, bands at 5 k-points): 37 s on 16 vCPUs (AMD EPYC).", "HSE06 single point (9 atoms, 16 k-points): 8 s on 16 vCPUs (AMD EPYC).", "HSE06+SOC single point (9 atoms, 16 k-points): 40 s on 16 vCPUs (AMD EPYC).", "Together these used 23 vCPU-minutes."]}}